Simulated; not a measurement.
{"series": "Responses to fields and strains: AlN with 16 In on cation sites, in a cell of 48 formula units, as a film", "what_changes": "the strain", "about": "These values are gathered from the members' own records, and the series may have further members that aren't given here. A pair of members is compared in the methods that have both. The methods disagree on it if two put it in opposite orders, each by more than any stated margin, and it's otherwise too close to tell if one is within that margin. Signs are counted likewise. A percentage is null where the mean size is within the margin. Agreement between methods doesn't show that they're right.", "quantities": [{"quantity": "the wurtzite phase's static permittivity along c", "methods_and_checks": ["DFT, for one domain at 0 K, from structures that the learned potential PET-MAD proposed. Each functional has its own relaxations. Against measurements, the static permittivity of stress-free cells in r²SCAN+rVV10 had errors of −35 to +15% (9 values) in AlN and its alloys."], "members": [{"member": "-3%", "r²SCAN+rVV10": 9.9, "r²SCAN": 9.97, "PBEsol": 10.55, "LDA": 10.2}, {"member": "-2%", "r²SCAN+rVV10": 10.05, "r²SCAN": 10.12, "PBEsol": 10.72, "LDA": 10.36}, {"member": "-1%", "r²SCAN+rVV10": 10.23, "r²SCAN": 10.29, "PBEsol": 10.92, "LDA": 10.54}, {"member": "0%", "r²SCAN+rVV10": 10.43, "r²SCAN": 10.49, "PBEsol": 11.14, "LDA": 10.75}, {"member": "1%", "r²SCAN+rVV10": 10.66, "r²SCAN": 10.71, "PBEsol": 11.4, "LDA": 11.0}, {"member": "2%", "r²SCAN+rVV10": 10.92, "r²SCAN": 10.96, "PBEsol": 11.7, "LDA": 11.28}, {"member": "3%", "r²SCAN+rVV10": 11.22, "r²SCAN": 11.24, "PBEsol": 12.04, "LDA": 11.61}], "agreement": {"margin": 0.05, "all methods": {"on_each_member's_sign": {"agree": 7, "disagree": 0}, "on_each_pair's_order": {"agree": 21, "disagree": 0}}, "r²SCAN against r²SCAN+rVV10": {"on_each_member's_sign": {"agree": 7, "disagree": 0}, "on_each_pair's_order": {"agree": 21, "disagree": 0}, "mean_difference": 0.0529, "mean_absolute_difference_as_percent_of_the_mean_size": 0.5, "mean_absolute_difference_in_changes_between_members_as_percent_of_their_mean_size": 3.6}, "PBEsol against r²SCAN+rVV10": {"on_each_member's_sign": {"agree": 7, "disagree": 0}, "on_each_pair's_order": {"agree": 21, "disagree": 0}, "mean_difference": 0.723, "mean_absolute_difference_as_percent_of_the_mean_size": 6.9, "mean_absolute_difference_in_changes_between_members_as_percent_of_their_mean_size": 12.7}, "LDA against r²SCAN+rVV10": {"on_each_member's_sign": {"agree": 7, "disagree": 0}, "on_each_pair's_order": {"agree": 21, "disagree": 0}, "mean_difference": 0.333, "mean_absolute_difference_as_percent_of_the_mean_size": 3.2, "mean_absolute_difference_in_changes_between_members_as_percent_of_their_mean_size": 6.5}}}, {"quantity": "the wurtzite phase's e33, in C/m²", "methods_and_checks": ["DFT, for one domain at 0 K, from structures that the learned potential PET-MAD proposed. Each functional has its own relaxations. Against measurements, the constants e of stress-free cells in r²SCAN+rVV10 had errors of −13 to +24% (14 values) in AlN and its alloys."], "members": [{"member": "-3%", "r²SCAN+rVV10": 0.86, "r²SCAN": 0.81, "PBEsol": 0.86, "LDA": 0.91}, {"member": "-2%", "r²SCAN+rVV10": 1.0, "r²SCAN": 0.95, "PBEsol": 0.99, "LDA": 1.05}, {"member": "-1%", "r²SCAN+rVV10": 1.15, "r²SCAN": 1.1, "PBEsol": 1.14, "LDA": 1.19}, {"member": "0%", "r²SCAN+rVV10": 1.31, "r²SCAN": 1.26, "PBEsol": 1.3, "LDA": 1.35}, {"member": "1%", "r²SCAN+rVV10": 1.48, "r²SCAN": 1.43, "PBEsol": 1.47, "LDA": 1.53}, {"member": "2%", "r²SCAN+rVV10": 1.67, "r²SCAN": 1.61, "PBEsol": 1.66, "LDA": 1.72}, {"member": "3%", "r²SCAN+rVV10": 1.87, "r²SCAN": 1.81, "PBEsol": 1.87, "LDA": 1.93}], "agreement": {"margin": 0.015, "all methods": {"on_each_member's_sign": {"agree": 7, "disagree": 0}, "on_each_pair's_order": {"agree": 21, "disagree": 0}}, "r²SCAN against r²SCAN+rVV10": {"on_each_member's_sign": {"agree": 7, "disagree": 0}, "on_each_pair's_order": {"agree": 21, "disagree": 0}, "mean_difference": -0.0529, "mean_absolute_difference_as_percent_of_the_mean_size": 4.0, "mean_absolute_difference_in_changes_between_members_as_percent_of_their_mean_size": 1.1}, "PBEsol against r²SCAN+rVV10": {"on_each_member's_sign": {"agree": 7, "disagree": 0}, "on_each_pair's_order": {"agree": 21, "disagree": 0}, "mean_difference": -0.00714, "mean_absolute_difference_as_percent_of_the_mean_size": 0.5, "mean_absolute_difference_in_changes_between_members_as_percent_of_their_mean_size": 1.1}, "LDA against r²SCAN+rVV10": {"on_each_member's_sign": {"agree": 7, "disagree": 0}, "on_each_pair's_order": {"agree": 21, "disagree": 0}, "mean_difference": 0.0486, "mean_absolute_difference_as_percent_of_the_mean_size": 3.6, "mean_absolute_difference_in_changes_between_members_as_percent_of_their_mean_size": 1.7}}}, {"quantity": "the wurtzite phase's d33 with its plane clamped, in pm/V", "methods_and_checks": ["DFT, for one domain at 0 K, from structures that the learned potential PET-MAD proposed. Each functional has its own relaxations. Against measurements, the constants d of stress-free cells in r²SCAN+rVV10 had errors of −22 to +28% (9 values) in AlN and its alloys."], "members": [{"member": "-3%", "r²SCAN+rVV10": 2.14, "r²SCAN": 2.03, "PBEsol": 2.24, "LDA": 2.26}, {"member": "-2%", "r²SCAN+rVV10": 2.64, "r²SCAN": 2.53, "PBEsol": 2.77, "LDA": 2.77}, {"member": "-1%", "r²SCAN+rVV10": 3.23, "r²SCAN": 3.11, "PBEsol": 3.39, "LDA": 3.36}, {"member": "0%", "r²SCAN+rVV10": 3.93, "r²SCAN": 3.79, "PBEsol": 4.14, "LDA": 4.08}, {"member": "1%", "r²SCAN+rVV10": 4.77, "r²SCAN": 4.62, "PBEsol": 5.04, "LDA": 4.94}, {"member": "2%", "r²SCAN+rVV10": 5.8, "r²SCAN": 5.62, "PBEsol": 6.15, "LDA": 6.02}, {"member": "3%", "r²SCAN+rVV10": 7.1, "r²SCAN": 6.87, "PBEsol": 7.56, "LDA": 7.38}], "agreement": {"margin": 0.05, "all methods": {"on_each_member's_sign": {"agree": 7, "disagree": 0}, "on_each_pair's_order": {"agree": 21, "disagree": 0}}, "r²SCAN against r²SCAN+rVV10": {"on_each_member's_sign": {"agree": 7, "disagree": 0}, "on_each_pair's_order": {"agree": 21, "disagree": 0}, "mean_difference": -0.149, "mean_absolute_difference_as_percent_of_the_mean_size": 3.5, "mean_absolute_difference_in_changes_between_members_as_percent_of_their_mean_size": 2.3}, "PBEsol against r²SCAN+rVV10": {"on_each_member's_sign": {"agree": 7, "disagree": 0}, "on_each_pair's_order": {"agree": 21, "disagree": 0}, "mean_difference": 0.24, "mean_absolute_difference_as_percent_of_the_mean_size": 5.7, "mean_absolute_difference_in_changes_between_members_as_percent_of_their_mean_size": 7.2}, "LDA against r²SCAN+rVV10": {"on_each_member's_sign": {"agree": 7, "disagree": 0}, "on_each_pair's_order": {"agree": 21, "disagree": 0}, "mean_difference": 0.171, "mean_absolute_difference_as_percent_of_the_mean_size": 4.1, "mean_absolute_difference_in_changes_between_members_as_percent_of_their_mean_size": 3.1}}}, {"quantity": "the wurtzite phase's thickness coupling kt², in %", "methods_and_checks": ["DFT, for one domain at 0 K, from structures that the learned potential PET-MAD proposed. Each functional has its own relaxations. Against measurements, the coupling of stress-free cells in r²SCAN+rVV10 had errors of −4 to +94% (7 values) in AlN and its alloys."], "members": [{"member": "-3%", "r²SCAN+rVV10": 2.1, "r²SCAN": 1.8, "PBEsol": 2.0, "LDA": 2.2}, {"member": "-2%", "r²SCAN+rVV10": 2.9, "r²SCAN": 2.6, "PBEsol": 2.8, "LDA": 3.1}, {"member": "-1%", "r²SCAN+rVV10": 3.9, "r²SCAN": 3.6, "PBEsol": 3.9, "LDA": 4.1}, {"member": "0%", "r²SCAN+rVV10": 5.3, "r²SCAN": 4.9, "PBEsol": 5.2, "LDA": 5.5}, {"member": "1%", "r²SCAN+rVV10": 7.0, "r²SCAN": 6.5, "PBEsol": 6.9, "LDA": 7.2}, {"member": "2%", "r²SCAN+rVV10": 9.1, "r²SCAN": 8.5, "PBEsol": 9.0, "LDA": 9.4}, {"member": "3%", "r²SCAN+rVV10": 11.8, "r²SCAN": 11.1, "PBEsol": 11.7, "LDA": 12.2}], "agreement": {"margin": 0.15, "all methods": {"on_each_member's_sign": {"agree": 7, "disagree": 0}, "on_each_pair's_order": {"agree": 21, "disagree": 0}}, "r²SCAN against r²SCAN+rVV10": {"on_each_member's_sign": {"agree": 7, "disagree": 0}, "on_each_pair's_order": {"agree": 21, "disagree": 0}, "mean_difference": -0.443, "mean_absolute_difference_as_percent_of_the_mean_size": 7.4, "mean_absolute_difference_in_changes_between_members_as_percent_of_their_mean_size": 4.5}, "PBEsol against r²SCAN+rVV10": {"on_each_member's_sign": {"agree": 7, "disagree": 0}, "on_each_pair's_order": {"agree": 21, "disagree": 0}, "mean_difference": -0.0857, "mean_absolute_difference_as_percent_of_the_mean_size": 1.4, "mean_absolute_difference_in_changes_between_members_as_percent_of_their_mean_size": 0.7}, "LDA against r²SCAN+rVV10": {"on_each_member's_sign": {"agree": 7, "disagree": 0}, "on_each_pair's_order": {"agree": 21, "disagree": 0}, "mean_difference": 0.229, "mean_absolute_difference_as_percent_of_the_mean_size": 3.8, "mean_absolute_difference_in_changes_between_members_as_percent_of_their_mean_size": 2.5}}}, {"quantity": "the wurtzite phase's C33, in GPa", "methods_and_checks": ["DFT, for one domain at 0 K, from structures that the learned potential PET-MAD proposed. Each functional has its own relaxations. Against measurements, the stiffness of stress-free cells in r²SCAN+rVV10 had errors of −16 to +14% (19 values) in AlN and its alloys."], "members": [{"member": "-3%", "r²SCAN+rVV10": 403.0, "r²SCAN": 399.0, "PBEsol": 381.0, "LDA": 403.0}, {"member": "-2%", "r²SCAN+rVV10": 379.0, "r²SCAN": 376.0, "PBEsol": 359.0, "LDA": 379.0}, {"member": "-1%", "r²SCAN+rVV10": 356.0, "r²SCAN": 354.0, "PBEsol": 336.0, "LDA": 355.0}, {"member": "0%", "r²SCAN+rVV10": 333.0, "r²SCAN": 331.0, "PBEsol": 314.0, "LDA": 332.0}, {"member": "1%", "r²SCAN+rVV10": 310.0, "r²SCAN": 309.0, "PBEsol": 293.0, "LDA": 309.0}, {"member": "2%", "r²SCAN+rVV10": 287.0, "r²SCAN": 287.0, "PBEsol": 271.0, "LDA": 286.0}, {"member": "3%", "r²SCAN+rVV10": 264.0, "r²SCAN": 264.0, "PBEsol": 248.0, "LDA": 262.0}], "agreement": {"margin": 1.5, "all methods": {"on_each_member's_sign": {"agree": 7, "disagree": 0}, "on_each_pair's_order": {"agree": 21, "disagree": 0}}, "r²SCAN against r²SCAN+rVV10": {"on_each_member's_sign": {"agree": 7, "disagree": 0}, "on_each_pair's_order": {"agree": 21, "disagree": 0}, "mean_difference": -1.71, "mean_absolute_difference_as_percent_of_the_mean_size": 0.5, "mean_absolute_difference_in_changes_between_members_as_percent_of_their_mean_size": 2.9}, "PBEsol against r²SCAN+rVV10": {"on_each_member's_sign": {"agree": 7, "disagree": 0}, "on_each_pair's_order": {"agree": 21, "disagree": 0}, "mean_difference": -18.6, "mean_absolute_difference_as_percent_of_the_mean_size": 5.6, "mean_absolute_difference_in_changes_between_members_as_percent_of_their_mean_size": 4.5}, "LDA against r²SCAN+rVV10": {"on_each_member's_sign": {"agree": 7, "disagree": 0}, "on_each_pair's_order": {"agree": 21, "disagree": 0}, "mean_difference": -0.857, "mean_absolute_difference_as_percent_of_the_mean_size": 0.3, "mean_absolute_difference_in_changes_between_members_as_percent_of_their_mean_size": 1.2}}}]}